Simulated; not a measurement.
{"formula": "HfRhSn", "space_group": "F-43m", "property": "Bader charges", "method": {"name": "r²SCAN, with Bader's analysis of the density", "program": "our DFT code", "known_error": "In our tests on over 100 crystals, our DFT code's and VASP's mean charges of an element differed by 0.01 e in the median, and by about 0.3 e at most, in perchlorates, where our DFT code's match a calculation with all the electrons."}, "notes": ["A Bader charge is not an oxidation state: in a salt it's usually smaller, and in an alloy it also counts how the atoms share the space.", "Our own script averages the atoms' charges, and gives any maximum of the density on a bond between two like atoms of a non-metal or metalloid to those atoms.", "Electrons between the atoms, as in an electride, count as an atom's unless the density has a maximum there.", "The values leave out spin–orbit coupling."], "structure": {"cell": {"a": 6.302}, "sites": [["Hf", "4a", 0, 0, 0], ["Rh", "4c", 0.25, 0.25, 0.25], ["Sn", "4b", 0.5, 0.5, 0.5]], "relaxed_in": "r²SCAN", "starting_structure": "a calculated one from the Open Quantum Materials Database"}, "values": {"mean_charges_e": {"Hf": 1.72, "Rh": -1.63, "Sn": -0.09}, "mean_basin_volumes_Å3": {"Hf": 15.2, "Rh": 23.6, "Sn": 23.8}}, "ground_state": {"method": "r²SCAN", "program": "our DFT code", "energy_above_hull_meV_per_atom": 24, "magnetic_order": "none"}, "notes_on_the_results": {"notes": ["The remaining notes are on the crystal's structure and ground state.", "The crystal lies 24 meV per atom above another structure of this formula, one from the Materials Project in space group P-62c."]}, "run_times": {"this_property": ["Our DFT code, r²SCAN single point with Bader charges (3 atoms, 15×15×15 k-mesh): 40 s on 4 vCPUs (Intel Xeon)."]}}